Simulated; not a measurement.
{"formula": "CuAuTe2Se2", "space_group": "P2/c", "property": "optical response and colour of a metal", "method": {"name": "r²SCAN", "program": "dft", "known_error": "In our tests on 21 metals, its reflectance near 633 nm missed the measured one by 4 percentage points in the median, but by 19 to 28 in copper, TiN and AuAl₂, and in an earlier test by 38 in VN."}, "notes": ["The spectrum is that of independent particles, without local fields or spin–orbit coupling. The free electrons' damping isn't calculated, but taken as 0.1 eV. The transitions between bands are smeared by 0.1 eV, and their lifetimes, which would smooth peaks and dips, are left out.", "A reflectance is a flat surface's at normal incidence, and the colour is that of its mirror reflection in daylight. They and ε are means over polarisations. The film is free-standing and has that mean ε, and the sunlight is AM1.5G. The sphere is far smaller than the wavelength, and a value for a range is a mean over photon energy.", "The remaining notes are on the crystal's structure and ground state.", "r²SCAN puts Cu's and Ag's filled d levels too high, so such a compound's gap is typically 0.6 to 1.1 eV too narrow, and can close."], "values": {"unscreened_plasma_energy_of_free_electrons_eV": null, "polarisation_of_plasmon_and_onset": "none, as they are those of the mean ε", "lowest_plasmon_eV": null, "interband_onset_eV": 0.3, "reflectance_percent": {"450 nm": 46, "550 nm": 50, "633 nm": 52, "650 nm": 52}, "permittivity_at_633_nm": {"ε1": 3.6, "ε2": 18}, "interband_ε2": {"0.5 eV": 13, "0.75 eV": 23, "1 eV": 30, "1.25 eV": 29, "1.5 eV": 23, "2 eV": 17, "3 eV": 9.0, "5 eV": 7.0}, "colour_CIELAB": {"L*": 76, "a*": 0, "b*": 5, "C*": 5}, "sunlight_absorbed_by_an_opaque_piece_percent": 50, "daylight_through_a_10_nm_film_percent": 28, "width_of_hyperbolic_range_eV": 0.0, "absorption_of_a_small_sphere_in_water_um2_per_um3": {"400 to 700 nm": 18, "700 to 1350 nm": 3.7}, "mean_interband_ε2_from_800_to_2500_nm": 25}, "structure": {"cell": {"a": 8.359, "b": 4.434, "c": 9.722, "beta": 124.1}, "sites": [["Cu", "2e", 0, -0.0189, 0.25], ["Au", "2b", 0.5, 0.5, 0], ["Te", "4g", 0.1876, 0.4214, 0.6905], ["Se", "4g", 0.2888, 0.1141, 0.521]], "relaxed_in": "r²SCAN", "starting_structure": "a calculated one, made by putting other elements into a structure from the Materials Project or the Crystallography Open Database and relaxing it with the learned potential PET-OMat"}, "ground_state": {"method": "r²SCAN", "program": "dft", "energy_above_hull_meV_per_atom": 51, "magnetic_order": "none"}, "notes_on_the_results": {"notes": ["In this method it is a semimetal, whose few free carriers depend on how the Fermi level is smeared. Their plasma energy comes out about 0.4 eV (0.5 at 10° from c, 0.4 at 24° from a and 0.3 along b), which is too rough to count as a value, and the plasmon gets none either.", "Up to 8 eV, the mean ε₂ of the transitions between bands has local peaks of 32 at 1.1 eV and 11 at 4.0 eV. It first reaches 1 at 0.30 eV.", "At 633 nm, by axis, ε is −10 + 18i at 62° from a, 9.0 + 20i at 28° from c and 12 + 15i along b. Depending on the polarisation, the reflectance runs from 44 to 63%, a contrast of 19 points.", "Between 0.5 and 5 eV, a small sphere of it in water absorbs with its most prominent peak at 3.24 eV, where its cross-section for each volume is 31 μm² per μm³ and ε is 1.3 + 5.6i for the polarisation that absorbs most. By 5 eV that cross-section has risen further, to 62. The sphere's plasmon needs ε₁ near −3.5 and a small ε₂.", "From 3.87 eV to 7.33 eV, ε₁ is negative for one polarisation and positive for another, and that is the widest of several such stretches. But to count as hyperbolic it has to be larger in size than ε₂ in both, and no such range is 0.05 eV wide. Within that stretch it comes nearest at 5.12 eV, where ε is −3.6 + 6.5i at 5° from c and 2.8 + 7.0i along b."]}, "run_times": {"this_property": ["r²SCAN single point with independent-particle optics (12 atoms, 200 k-points, 100-point k-mesh for the optics, 185 bands, k·p interpolation between the k-points): 54 s on 16 vCPUs (AMD EPYC)."]}}